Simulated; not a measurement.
{"formula": "Hf3AlN", "space_group": "Cmcm", "property": "pair of antisites", "of": {"defect": "Al and Hf on each other's sites", "charge": 0}, "method": {"name": "r²SCAN supercell, relaxed in a fixed cell", "program": "dft", "known_error": "It wasn't checked against measurement; in our tests larger cells changed it by up to 0.52 eV, and may change it by more where the two atoms aren't neighbours or leave their sites."}, "notes": ["Two nearby atoms of unlike elements, from among Al and Hf, were exchanged in a supercell of 60 atoms that repeats every 9.9 Å, and all atoms were relaxed in the fixed cell.", "An element's sites are numbered in the order in which the structure lists them.", "The values leave out spin–orbit coupling."], "structure": {"cell": {"a": 3.308, "b": 11.345, "c": 8.856}, "sites": [["Hf", "4c", 0, 0.0434, 0.25], ["Hf", "8f", 0, 0.3714, 0.0421], ["Al", "4c", 0, 0.7468, 0.25], ["N", "4a", 0, 0, 0]], "relaxed_in": "r²SCAN", "starting_structure": "a calculated one from the Materials Project"}, "values": {"energy_to_exchange_two_nearby_atoms_eV": 3.53}, "ground_state": {"method": "r²SCAN", "program": "dft", "energy_above_hull_meV_per_atom": 0, "magnetic_order": "none"}, "notes_on_the_results": {"notes": ["The cheapest pair is Al–Hf1 (2.84 Å), whose exchange takes 3.53 eV.", "The mean distance to the atoms that were nearest to each site goes from 2.86 to 2.91 Å with Hf on Al's site (1 Al and 7 Hf) and from 2.27 to 2.28 Å with Al on Hf1's site (2 N).", "A learned potential (PET-OMat) gave DFT its first guesses, and found no other low minimum by pushing the atoms around this pair, leaving aside any in which it goes back. Also relaxed: Al–Hf2 (2.85 Å), 0.12 eV higher; Al–Hf2 (2.91 Å), 0.28 eV higher. Part of that comparison is only on the relaxation's coarser k-points."]}, "run_times": {"this_property": ["The learned potential PET-OMat, relaxations of a supercell with an antisite pair (60 atoms, 3 defect positions): 29 s on 16 vCPUs (AMD EPYC).", "r²SCAN relaxation in a fixed cell, 3 runs (60 atoms, 16 k-points): from 2.6 min (6 steps) to 8.6 min (4 steps) on 4 vCPUs, summing to 15 min.", "r²SCAN relaxation in a fixed cell (60 atoms, 16 k-points, 6 steps): 1.8 min on 16 vCPUs (AMD EPYC).", "r²SCAN single point, 2 runs (10 atoms): 7 s (96 k-points) and 23 s (864 k-points) on 4 vCPUs (AMD EPYC 9R45).", "r²SCAN single point, 2 runs (60 atoms, 144 k-points): 10 to 13 s each on one H100 GPU.", "Together these used 1.7 vCPU-hours and 22 s of an H100.", "Its runs, timed or not, include those on the perfect crystal."]}}